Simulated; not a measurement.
{"formula": "Fr2TlGdF6", "space_group": "Fm-3m", "property": "electric field gradients and quadrupole couplings", "method": {"name": "r²SCAN", "program": "dft", "known_error": "In our tests on 74 crystals, none a known magnet or with a U, 83 quadrupole couplings lay typically 10% from the measured ones, but small ones can be far off, and in four salts with nearly degenerate d orbitals Fe's Mössbauer splittings were mostly 1.6 to 3 times too large."}, "notes": ["The gradients are for atoms at rest. Vzz is the tensor's principal value of largest size.", "Spin–orbit coupling is left out, which can move the gradients at and beside Tl and Gd. In our tests it moved some heavy elements' by next to nothing, and Bi's in Bi₂Se₃ by over half.", "The gradients are those of the magnetic state, whose order, uneven filling of the orbitals or slight distortion can give a site a gradient or an asymmetry that the structure's symmetry forbids. Where it makes a site's atoms differ, the largest is given.", "The remaining notes are on the crystal's structure and ground state.", "Nearly all the compounds of Fr from which the hull is built are copies of like elements' compounds, so a missing competing phase is likelier than usual.", "Without spin–orbit coupling, the gap in r²SCAN of a halide of Tl or Pb is typically about 10% too narrow.", "With spin–orbit coupling a gap in r²SCAN is usually too narrow, so it needn't be nearer the real one than the gap without.", "r²SCAN can choose the wrong magnetic order, or give one to a crystal that really has none."], "caution": "The crystal's structure or ground state is in some doubt; see the notes after the results.", "structure": {"cell": {"a": 9.773}, "sites": [["Fr", "8c", 0.25, 0.25, 0.25], ["Tl", "4a", 0, 0, 0], ["Gd", "4b", 0.5, 0.5, 0.5], ["F", "24e", 0.2737, 0, 0]], "relaxed_in": "r²SCAN", "starting_structure": "a guess, made by putting other elements into another crystal's structure, with its cell estimated from like compounds, by learned potentials and a fit to DFT's volumes"}, "values": {"sites": {"Fr": {"Vzz_1e21_V_per_m2": 0.0}, "Tl": {"Vzz_1e21_V_per_m2": 0.0}, "Gd": {"Vzz_1e21_V_per_m2": 0.0}, "F": {"Vzz_1e21_V_per_m2": 0.7, "asymmetry": 0.0, "Vzz_axis": "along ⟨100⟩ (towards a neighbouring Gd)"}}}, "ground_state": {"method": "r²SCAN", "program": "dft", "energy_above_hull_meV_per_atom": 4, "magnetic_order": "ferromagnetic", "kind_of_order_is_decided_in_this_method": false}, "notes_on_the_results": {"notes": ["Among the atoms of F, Vzz lies along 3 different directions.", "By Löwdin's projections, F's p orbital along the axis of Vzz holds 1.85 electrons, and the two across it 1.91 each on average. These counts move charge from anions to cations, so they compare only between sites with like neighbours, and to about 0.03 electron. In our tests an imbalance of under 0.2 electron followed the gradient poorly.", "The remaining notes are on the crystal's structure and ground state.", "The magnetic order is undecided, since the lowest states are too close to rank with confidence.", "The gap depends on the order: in r²SCAN and on the same k-points, another state, with opposed spins and no net moment, has a gap that is 0.07 eV wider."]}, "run_times": {"this_property": ["r²SCAN single point with electric field gradients (10 atoms, 6×6×6 k-mesh, spin-polarised): 58 s on 4 vCPUs (Intel Xeon).", "r²SCAN single point (10 atoms, 6×6×6 k-mesh, spin-polarised): 94 s on 4 vCPUs (Intel Xeon).", "Together these used 10 vCPU-minutes."]}}